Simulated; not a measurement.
{"formula": "LaRhPtP2", "space_group": "P4/nmm", "property": "magnetic moments under pressure", "method": {"name": "r²SCAN, from cells of slightly less and more volume with the shape and atoms relaxed, at 0 K", "program": "dft", "known_error": "In our tests of r²SCAN on three strongly magnetic metals, the net moment's fall with pressure was within 12% of the measured one in two of them, but three times too small in YFe₂, and in 29 crystals whose d ln m/d ln V was 1 or more, another meta-GGA found no magnetic order in half, and typically differed by a factor of two in the rest."}, "notes": ["The values leave out spin–orbit coupling.", "The remaining notes are on the crystal's structure and ground state.", "The magnetic orders were compared without spin–orbit coupling, which is strong on Rh, and can change which is lowest.", "r²SCAN can give a metal moments that are too large, or that the real one lacks, and can choose the wrong order."], "caution": "The crystal's structure or ground state is in some doubt; see the notes after the results.", "values": {"log_moment_slope_with_log_volume": 1.89, "hydrostatic_bulk_modulus_GPa": 154}, "structure": {"origin_choice": 2, "cell": {"a": 4.262, "c": 9.66}, "sites": [["La", "2c", 0.25, 0.25, 0.2512], ["Rh", "2a", 0.75, 0.25, 0], ["Pt", "2c", 0.25, 0.25, 0.6155], ["P", "2b", 0.75, 0.25, 0.5], ["P", "2c", 0.25, 0.25, 0.8707]], "relaxed_in": "r²SCAN", "starting_structure": "a calculated one from the Open Quantum Materials Database"}, "ground_state": {"method": "r²SCAN", "program": "dft", "energy_above_hull_meV_per_atom": 71, "magnetic_order": "antiferromagnetic", "kind_of_order_is_decided_in_this_method": false}, "notes_on_the_results": {"notes": ["With 2% less and more volume (steps of 0.02 in ln V), and the shape and atoms relaxed, in the same magnetic order, the pressure changes by +3.22 and −2.92 GPa, which is a bulk modulus of 154 GPa. Each 1% of volume changes a by 0.35% and c by 0.31%.", "The integral of the spin density's size, which is 0.10 μB per atom, changes by −3.69% when squeezed and by +3.88% when stretched, so d ln m/d ln V is 1.89.", "The remaining notes are on the crystal's structure and ground state.", "The magnetic order is undecided, since the lowest states are too close to rank with confidence."]}, "run_times": {"this_property": ["r²SCAN relaxation in a fixed cell, 7 runs (20 atoms, 256 k-points, spin-polarised): from 24 s (2 steps) to 45 s (4 steps) on 16 vCPUs, summing to 4.3 min."]}}